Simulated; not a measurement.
{"formula": "Ti3Al", "space_group": "P6_3/mmc", "property": "phonon spectrum", "method": {"name": "harmonic phonons by finite displacements in r²SCAN", "program": "The DFT code for the forces and phonopy 4.13 for the interpolation, with our own scripts for the force constants and sums", "known_error": "In our tests on crystals that r²SCAN makes metals without moments, the entropy at 298 K was typically 2% from the measured one and at worst 13% too low (13 crystals), the highest optical frequency at Γ, without any longitudinal shift, typically 4% and at worst 14% (14), and the zone's boundary wasn't tested."}, "notes": ["The force constants are from frozen waves at 4 distinct wavevectors, on a superlattice that is at least 9 Å across.", "The electrons are smeared by 0.15 eV, which weakens any anomaly that comes from the Fermi surface.", "On a superlattice under 10 Å across the displacements may be off by 5% or more, since it has few of the long waves on which they rest.", "The sums over the modes are given whether or not the crystal survives to each temperature, and leave out anharmonicity, thermal expansion and the electrons' part.", "The k-points can move a metal's low modes far: in our tests a denser mesh raised one by half in one metal, and made a large imaginary one real in another.", "An instability that the Fermi surface causes between the calculated wavevectors could be missed, as could a weak one to a uniform strain.", "The Debye temperature is that of a Debye spectrum with the same mean frequency, and can lie far from the usual one, which rests on the sound waves.", "The dispersion's lines are in the reciprocal axes of the conventional cell, and run from Γ up to the wave that doubles the primitive cell. A point with * is interpolated, which is least sure for the lowest branches, and can make a real mode imaginary. On a superlattice under 10 Å across, a low mode with * can be off by half or more, as one was in our test of HfVGe."], "caution": "The crystal's structure or ground state is in some doubt; see the notes after the results.", "values": {"has_imaginary_modes": false, "highest_frequency_cm-1": 333, "optical_frequencies_at_gamma_cm-1": [158, 158, 166, 166, 179, 179, 179, 195, 222, 222, 265, 265, 273, 285, 287, 300, 304, 307, 307, 319, 319], "frequencies_at_zone_boundary_cm-1": {"M": [100, 102, 132, 146, 180, 189, 194, 198, 202, 208, 216, 227, 234, 235, 245, 249, 256, 279, 302, 303, 305, 308, 310, 326], "A": [137, 137, 137, 137, 211, 211, 217, 217, 217, 217, 227, 227, 240, 240, 240, 240, 248, 248, 321, 321, 321, 321, 333, 333], "L": [154, 154, 164, 164, 167, 167, 195, 195, 204, 204, 211, 211, 252, 252, 270, 270, 272, 272, 309, 309, 327, 327, 327, 327]}, "dispersion_cm-1": {"(ζ, 0, 0)": {"ζ = 0": [0, 0, 0, 158, 158, 166, 166, 179, 179, 179, 195, 222, 222, 265, 265, 273, 285, 287, 300, 304, 307, 307, 319, 319], "ζ = 1/8*": [29, 32, 58, 159, 165, 166, 170, 179, 182, 186, 192, 223, 224, 262, 263, 273, 282, 284, 300, 305, 306, 307, 318, 320], "ζ = 1/4*": [58, 63, 113, 158, 160, 178, 180, 185, 189, 190, 201, 225, 228, 255, 257, 268, 269, 282, 301, 303, 306, 306, 316, 323], "ζ = 3/8*": [86, 88, 144, 152, 161, 180, 186, 194, 201, 202, 214, 226, 233, 243, 253, 253, 259, 280, 302, 302, 305, 307, 312, 325], "ζ = 1/2": [100, 102, 132, 146, 180, 189, 194, 198, 202, 208, 216, 227, 234, 235, 245, 249, 256, 279, 302, 303, 305, 308, 310, 326]}, "(ζ, ζ, 0)": {"ζ = 0": [0, 0, 0, 158, 158, 166, 166, 179, 179, 179, 195, 222, 222, 265, 265, 273, 285, 287, 300, 304, 307, 307, 319, 319], "ζ = 1/6*": [73, 76, 121, 162, 165, 169, 174, 188, 194, 198, 206, 224, 231, 251, 257, 260, 272, 281, 301, 303, 304, 306, 315, 323], "ζ = 1/4*": [105, 118, 151, 156, 159, 167, 172, 201, 201, 213, 217, 221, 235, 238, 250, 255, 264, 278, 302, 303, 303, 307, 309, 326], "ζ = 1/3*": [134, 134, 156, 156, 157, 161, 176, 176, 213, 213, 223, 226, 226, 240, 251, 259, 259, 277, 302, 303, 303, 306, 306, 326], "ζ = 1/2": [100, 102, 132, 146, 180, 189, 194, 198, 202, 208, 216, 227, 234, 235, 245, 249, 256, 279, 302, 303, 305, 308, 310, 326]}, "(0, 0, ζ)": {"ζ = 0": [0, 0, 0, 158, 158, 166, 166, 179, 179, 179, 195, 222, 222, 265, 265, 273, 285, 287, 300, 304, 307, 307, 319, 319], "ζ = 1/8*": [40, 40, 72, 162, 162, 178, 178, 179, 179, 185, 196, 227, 227, 262, 262, 267, 278, 281, 308, 308, 308, 311, 319, 319], "ζ = 1/4*": [78, 78, 137, 164, 164, 184, 184, 198, 201, 203, 203, 236, 236, 253, 253, 256, 267, 268, 311, 311, 320, 320, 320, 323], "ζ = 3/8*": [111, 111, 155, 155, 186, 199, 199, 211, 211, 223, 223, 240, 240, 242, 242, 247, 248, 258, 316, 316, 322, 322, 329, 331], "ζ = 1/2": [137, 137, 137, 137, 211, 211, 217, 217, 217, 217, 227, 227, 240, 240, 240, 240, 248, 248, 321, 321, 321, 321, 333, 333]}}, "density_of_states": {"bin_width_cm-1": 20, "percent_of_modes": [0, 0, 0, 1, 1, 2, 3, 7, 10, 10, 9, 11, 11, 9, 0, 16, 9]}, "mean_frequency_cm-1": 231, "mean_frequency_by_element_cm-1": {"Ti": 213, "Al": 285}, "debye_temperature_of_the_mean_frequency_K": 444, "widest_gap_cm-1": 12, "branch_groups": [{"branches": 18, "range_cm-1": [0, 287], "kinetic_energy_percent": {"Ti": 91}}, {"branches": 6, "range_cm-1": [299, 333], "kinetic_energy_percent": {"Al": 73, "Ti": 27}}], "zero_point_energy_meV_per_atom": 43.0, "vibrational_free_energy_meV_per_atom": {"50 K": 43, "100 K": 41, "200 K": 30, "298 K": 9, "600 K": -97, "1000 K": -295}, "vibrational_entropy_J_per_K_mol_atoms": {"50 K": 0.8, "100 K": 5.3, "200 K": 16.3, "298 K": 24.7, "600 K": 41.2, "1000 K": 53.7}, "isochoric_heat_capacity_J_per_K_mol_atoms": {"50 K": 2.7, "100 K": 11.1, "200 K": 19.7, "298 K": 22.4, "600 K": 24.3, "1000 K": 24.7}, "isochoric_specific_heat_at_298_K_J_per_g_K": 0.525, "mean_on_site_force_constant_N_per_m": {"Ti": 138, "Al": 134}, "rms_displacement_along_one_axis_at_298_K_Å": {"Ti": 0.07, "Al": 0.072}, "rms_displacement_along_one_axis_at_0_K_Å": {"Ti": 0.043, "Al": 0.049}, "rms_displacement_by_axis_at_298_K_Å": {"Ti": {"c": 0.069, "perpendicular to c": 0.071}, "Al": {"c": 0.072, "perpendicular to c": 0.072}}}, "measured": ["Measured: Debye temperature 495 K (polycrystal, calorimetric, specific heat)."], "structure": {"cell": {"a": 5.747, "c": 4.631}, "sites": [["Ti", "6h", 0.8298, 0.6596, 0.25], ["Al", "2c", "1/3", "2/3", 0.25]], "relaxed_in": "r²SCAN", "starting_structure": "a calculated one from the Materials Project"}, "ground_state": {"method": "r²SCAN", "program": "dft", "energy_above_hull_meV_per_atom": 0, "magnetic_order": "none"}, "notes_on_the_results": {"notes": ["The zone's boundary is listed only where a wave doubles the cell. The softest mode there has 84% of its kinetic energy on Ti and 16% on Al, and moves the atoms mostly along c. Ti moves furthest.", "The remaining notes are on the crystal's structure and ground state.", "Learned potentials relaxed some other structures of this formula and put them higher, and DFT didn't calculate them, so one may still be lower."]}, "run_times": {"this_property": ["r²SCAN single point (8 atoms, 1,200 k-points): 6 s on 4 vCPUs (AMD EPYC).", "r²SCAN single point, 14 runs: from 34 s (8 atoms, 1,200 k-points) to 2.4 min (16 atoms, 600 k-points) on 16 vCPUs, summing to 20 min.", "phonopy, phonon spectrum and thermal properties from given force constants (8 atoms): 2 s on 4 vCPUs (Intel Xeon).", "phonopy, phonon density of states from given force constants (8 atoms): 1 s on 4 vCPUs (Intel Xeon).", "phonopy, phonon dispersion from given force constants (8 atoms): 1 s on 4 vCPUs (Intel Xeon).", "Together these used 5.4 vCPU-hours."]}}